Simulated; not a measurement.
{"series": "Films of PdZn (space group P4/mmm) with diffuse faces", "what_changes": "the face and the current's direction", "about": "These values are gathered from the members' own records, and the series may have further members that aren't given here. A pair of members is compared in the methods that have both. The methods disagree on it if two put it in opposite orders, each by more than any stated margin, and it's otherwise too close to tell if one is within that margin. Signs are counted likewise. A percentage is null where the mean size is within the margin. Agreement between methods doesn't show that they're right.", "quantities": [{"quantity": "the resistivity at 10 nm and 295 K, in µΩ cm", "methods_and_checks": ["Plane-wave PAW DFT, on perfect crystals, each at its functional's own 0 K lattice. Each film or square line is a flawless single crystal at 295 K, with the bulk's bands, and with walls that are assumed to scatter every electron diffusely. Grain boundaries, liners, surface states and confinement are left out, so the narrowest widths only show that model's limit. It's solved in the relaxation-time approximation, in which each state takes the transport time of the nearest patch of the Fermi surface in the bulk's full Boltzmann solution for scattering by phonons. A mean is over 192 evenly spread orientations, as for long grains in series. This model passed its lab check on elemental metals' films. With diffuse faces the main method differed from 16 measured rises in resistivity of thin single-crystal films, of 6 elemental metals and nearly all from one laboratory, by 39% on average (12 too low), where our limit for passing is 50%, and gave about half of the one magnet's. It differed from 12 less certain values by a factor of 1.5 on average. An earlier study of this model missed a stricter limit on more films. Lines are unchecked. No compound has a firm check. The indices count a conventional cell whose a, b and c are 2.88, 2.88 and 3.35 Å."], "members": [{"member": "(001), with the current along [100]", "r²SCAN": 17.8, "PBEsol": 17.6, "RPBE": 19.3, "r²SCAN with spin–orbit coupling": 17.9}, {"member": "(001), with the current at right angles to [100]", "r²SCAN": 17.8, "PBEsol": 17.6, "RPBE": 19.3, "r²SCAN with spin–orbit coupling": 17.9}, {"member": "(100), with the current along [010]", "r²SCAN": 16.0, "PBEsol": 15.6, "RPBE": 17.2, "r²SCAN with spin–orbit coupling": 16.1}, {"member": "(100), with the current at right angles to [010]", "r²SCAN": 7.18, "PBEsol": 6.99, "RPBE": 7.56, "r²SCAN with spin–orbit coupling": 7.23}, {"member": "(110), with the current along [001]", "r²SCAN": 5.12, "PBEsol": 4.95, "RPBE": 5.36, "r²SCAN with spin–orbit coupling": 5.17}, {"member": "(110), with the current at right angles to [001]", "r²SCAN": 7.34, "PBEsol": 7.09, "RPBE": 7.85, "r²SCAN with spin–orbit coupling": 7.43}, {"member": "(101), with the current along [010]", "r²SCAN": 11.4, "PBEsol": 11.1, "RPBE": 12.3, "r²SCAN with spin–orbit coupling": 11.5}, {"member": "(101), with the current at right angles to [010]", "r²SCAN": 6.66, "PBEsol": 6.36, "RPBE": 7.1, "r²SCAN with spin–orbit coupling": 6.72}, {"member": "(111), with the current along [1-10]", "r²SCAN": 11.5, "PBEsol": 11.3, "RPBE": 12.4, "r²SCAN with spin–orbit coupling": 11.6}, {"member": "(111), with the current at right angles to [1-10]", "r²SCAN": 7.4, "PBEsol": 7.03, "RPBE": 7.83, "r²SCAN with spin–orbit coupling": 7.47}], "agreement": {"margin": 0.1, "all methods": {"on_each_member's_sign": {"agree": 10, "disagree": 0}, "on_each_pair's_order": {"agree": 40, "disagree": 0, "too_close_to_tell": 5}}, "PBEsol against r²SCAN": {"on_each_member's_sign": {"agree": 10, "disagree": 0}, "on_each_pair's_order": {"agree": 40, "disagree": 0, "too_close_to_tell": 5}, "mean_difference": -0.258, "mean_absolute_difference_as_percent_of_the_mean_size": 2.4, "mean_absolute_difference_in_changes_between_members_as_percent_of_their_mean_size": 1.7}, "RPBE against r²SCAN": {"on_each_member's_sign": {"agree": 10, "disagree": 0}, "on_each_pair's_order": {"agree": 42, "disagree": 0, "too_close_to_tell": 3}, "mean_difference": 0.8, "mean_absolute_difference_as_percent_of_the_mean_size": 7.4, "mean_absolute_difference_in_changes_between_members_as_percent_of_their_mean_size": 9.8}, "r²SCAN with spin–orbit coupling against r²SCAN": {"on_each_member's_sign": {"agree": 10, "disagree": 0}, "on_each_pair's_order": {"agree": 42, "disagree": 0, "too_close_to_tell": 3}, "mean_difference": 0.082, "mean_absolute_difference_as_percent_of_the_mean_size": 0.8, "mean_absolute_difference_in_changes_between_members_as_percent_of_their_mean_size": 0.4}}}]}